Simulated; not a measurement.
{"formula": "CrW3(PO4)6", "space_group": "P1", "property": "band gap and magnetic moments under pressure", "method": {"name": "r²SCAN+U (U = 1 eV on Cr and 3 eV on W), from cells of slightly less and more volume with the shape and atoms relaxed, at 0 K", "program": "dft", "known_error": "In our tests of r²SCAN on nine mostly stiff crystals without moments, the gap's dE/d ln V was on average 1.0 eV from the measured one and its dE/dP 7 meV per GPa, though a soft crystal's error per GPa can be many times that, and those tests say nothing of a magnet's slopes."}, "notes": ["The slopes leave out spin–orbit coupling, which can change them.", "The remaining notes are on the crystal's structure and ground state.", "The gap in r²SCAN+U may be too narrow, but a U on Mo or W can also open a gap in a crystal that is really a metal.", "The magnetic orders were compared without spin–orbit coupling, which is strong on W, and can change which is lowest.", "r²SCAN+U can choose the wrong magnetic order, or give one to a crystal that really has none.", "With a U, an order of the d orbitals can distort a crystal far more than it really does."], "caution": "Some of these results are doubtful; see the notes after them.", "structure": {"cell": {"a": 8.52, "b": 8.533, "c": 8.801, "alpha": 118.65, "beta": 90.06, "gamma": 119.77}, "sites": [["Cr", "1a", 0, 0, 0], ["W", "1a", 0.2103, 0.4232, 0.6429], ["W", "1a", 0.5, 0.9943, 0.4913], ["W", "1a", 0.7097, 0.4153, 0.1318], ["P", "1a", 0.1105, 0.4858, 0.3058], ["P", "1a", 0.3132, 0.2016, 0.8145], ["P", "1a", 0.3817, 0.2027, 0.3092], ["P", "1a", 0.6095, 0.9272, 0.8234], ["P", "1a", 0.8245, 0.9279, 0.3133], ["P", "1a", 0.8854, 0.4957, 0.8136], ["O", "1a", 0.0776, 0.5221, 0.7887], ["O", "1a", 0.1158, 0.3121, 0.1468], ["O", "1a", 0.139, 0.4957, 0.482], ["O", "1a", 0.1559, 0.0403, 0.8404], ["O", "1a", 0.2063, 0.0401, 0.148], ["O", "1a", 0.2618, 0.7043, 0.3382], ["O", "1a", 0.2823, 0.3613, 0.8091], ["O", "1a", 0.3454, 0.3297, 0.486], ["O", "1a", 0.3513, 0.0865, 0.6384], ["O", "1a", 0.4457, 0.0781, 0.3436], ["O", "1a", 0.4509, 0.7095, 0.7894], ["O", "1a", 0.5037, 0.3524, 0.9763], ["O", "1a", 0.5515, 0.3752, 0.2939], ["O", "1a", 0.5572, 0.9273, 0.6521], ["O", "1a", 0.5962, 0.0983, 0.9869], ["O", "1a", 0.6295, 0.8829, 0.3362], ["O", "1a", 0.7349, 0.2897, 0.6324], ["O", "1a", 0.7999, 0.9624, 0.845], ["O", "1a", 0.82, 0.7292, 0.2729], ["O", "1a", 0.8491, 0.9675, 0.1635], ["O", "1a", 0.8594, 0.4508, 0.9636], ["O", "1a", 0.8855, 0.6847, 0.8494], ["O", "1a", 0.9148, 0.4582, 0.2689], ["O", "1a", 0.9809, 0.1212, 0.4985]], "relaxed_in": "r²SCAN+U (U = 1 eV on Cr and 3 eV on W)", "starting_structure": "a calculated one from the Materials Project"}, "values": {"gap_slope_with_pressure_meV_per_GPa": null, "gap_slope_with_log_volume_eV": null, "least_direct_gap_slope_with_log_volume_eV": 0.04, "log_moment_slope_with_log_volume": 0.05, "hydrostatic_bulk_modulus_GPa": 60.2}, "ground_state": {"method": "r²SCAN+U", "program": "dft", "energy_above_hull_meV_per_atom": 4, "band_gap_eV": 1.48, "band_gap_with_spin_orbit_eV": 1.46, "magnetic_order": "ferrimagnetic", "kind_of_order_is_decided_in_this_method": false}, "notes_on_the_results": {"notes": ["With 2% less and more volume (steps of 0.02 in ln V), and the shape and atoms relaxed, in the same magnetic order, the pressure changes by +1.19 and −1.22 GPa, which is a bulk modulus of 60.2 GPa. Each 1% of volume changes a by 0.26%, b by 0.27% and c by 0.40%, and the angles too.", "The r²SCAN+U gap changes by +3 meV when squeezed and by +6 meV when stretched. Those make no single slope. The squeezed side alone gives a dE/d ln V of −0.15 eV and the stretched side 0.31, and neither counts as a result.", "The least direct gap changes by +3 meV when squeezed and by +5 meV when stretched, so its dE/d ln V is 0.04 eV and its dE/dP is −0.7 meV per GPa. The two sides differ, so that slope is rough.", "The integral of the spin density's size, which is 0.19 μB per atom, changes by −0.08% when squeezed and by +0.13% when stretched, so d ln m/d ln V is 0.05.", "A slope of under 1 eV in the volume is within the method's error, so even its sign is unsure.", "The remaining notes are on the crystal's structure and ground state.", "The crystal's relaxation began in space group R3 with 34 atoms in the primitive cell, and didn't keep that symmetry.", "The magnetic order is undecided, since the lowest states are too close to rank with confidence."]}, "run_times": {"this_property": ["r²SCAN+U relaxation in a fixed cell, 11 runs (68 atoms, 60 k-points, spin-polarised): from 12 min (6 steps) to 23 min (8 steps) on 16 vCPUs (AMD EPYC), summing to 3.2 h.", "r²SCAN+U single point, 3 runs (34 atoms, 108 k-points, spin-polarised): 94 s to 1.7 min each on 16 vCPUs (AMD EPYC), summing to 4.9 min.", "r²SCAN+U single point with band energies, 3 runs (34 atoms, 108 k-points, bands at 48 k-points, spin-polarised): 1.9 to 2.1 min each on 16 vCPUs (AMD EPYC), summing to 5.9 min.", "Together these used 54 vCPU-hours."]}}